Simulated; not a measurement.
{"property": "hyperfine couplings of a paramagnetic defect, as ESR and ENDOR would see them", "host": "α-quartz SiO₂", "formula": "SiO2", "defect": "Mg on a site of Si next to a vacancy of O", "symbol": "Mg_Si–v_O", "charge": -1, "spin_S": "1/2", "method": "Every coupling is calculated by DFT, and not measured, in the plane-wave PAW program VASP 6.6.1 (a patched build), with the tensors as in Szász, Hornos, Marsman and Gali (Phys. Rev. B 88, 075202). Each is under its method's name: the screened hybrid HSE06; DD-PBE0, an unscreened hybrid with a share of 1/ε∞ = 0.417 of exact exchange (with ε∞ from r²SCAN in our DFT code); the meta-GGA r²SCAN; or the GGA PBEsol. With less exact exchange a trapped carrier tends to spread further. The cell has 144 sites, on r²SCAN's lattice from our DFT code, with the Γ point alone, a cutoff of 405 eV and the PAW files Mg_pv, O and Si_GW. The starting structure and the spin came from an earlier search over sites, shapes and spins, in r²SCAN and HSE06 in our DFT code. HSE06 relaxed it at that spin, aiming at forces under 0.05 eV/Å. Each method was then made self-consistent at that one structure and spin, from HSE06's orbitals. The contact term includes VASP's perturbative term for the core's polarisation at O, which VASP finds with a GGA's potential in every method. It leaves out the frozen core's polarisation at Mg and Si. The calculation is scalar-relativistic, with no spin–orbit coupling, and so has no g shift and no orbital term. It has no vibrations either. Nuclear spins, moments and abundances are from EasySpin's table, after Stone (IAEA INDC(NDS)-0658 and 0650).", "lab_check": "For nuclei other than transition-metal guests' own, the method passed its check against 73 measured couplings of 45 centres: HSE06's median error in a coupling's size was 7%, with 65 within 30%. DD-PBE0's was 7%, r²SCAN's 10% and PBEsol's 19%. HSE06's median error in 16 measured quadrupole couplings' sizes was 8%, and 58 of 71 centres had the point group of their source's model. Signs weren't checked, and many of the measured values were read from abstracts or from others' tables. Another 8 measured centres have no finished calculation.", "known_error": "In tests in HSE06 on a few centres, the largest coupling of the atom with the most spin changed by up to 7% in a cell twice as large (5 centres, in SiC, AlN, Si₃N₄ and HfO₂), by up to 3% with a higher cutoff and finer grids (9 centres), and by under 1% when relaxed further (10). In the first two of those tests, weaker couplings changed by up to 11% and 6%. All of those were at the Γ point. For five more centres in smaller cells of InGaZnO₄, In₂O₃ and ZnO, three of them at a mean-value point, the higher cutoff and finer grids changed none by over 4%. In narrower gaps the spin reaches further, and the errors are larger: for Se⁺ in Si, in PBEsol, 512 sites on a mesh changed the nearest Si's coupling by about 20%, and a weaker one by over a factor of two. Each PAW file was tested on a few small radicals or free ions, against all-electron X2C in PySCF in the same functional, with the coupling's operator by our own code. Each isotope below has VASP's error in a for the worst test with s-like spin, and for the worst with pure p or d spin, whose a comes from polarisation alone, where there was such a test. Those errors are percentages of the all-electron HSE06 value, and a positive one lies on the side away from zero. With p or d spin, much of r²SCAN's and PBEsol's difference from HSE06 in a is this error in the core's treatment, so b and the atoms' spins compare the functionals more fairly. The field gradients weren't tested in that way. Quadrupole couplings of B, Zn, Ga, Ge and In may be somewhat off. Searching 61 defects again, with three times the random moves, found a lower state at 7 of their 183 stable charges (4%).", "definitions": "Couplings are for H = S·A·I, with the state's whole spin S, and include the sign of the isotope's magnetic moment. The isotropic part a is the contact term. The axial part b is half of the dipolar principal value of largest size, so an axial tensor has a + 2b along its axis and a − b across it. At g = 2, 28.0 MHz splits a line by 1 mT. Vzz is the electric field gradient's principal value of largest size, and η is |Vxx − Vyy|/|Vzz|. In the methods other than HSE06, b and Vzz are from the principal values whose axes lie nearest to HSE06's. An atom's spin is the net spin, in electrons, of all the space that is nearer to it than to any other atom, so a vacancy's is shared among its neighbours. The parts by angular momentum are those within its PAW sphere, which misses much of a diffuse orbital and can take in some of a neighbour's. Places are in Å from the defect's middle. They and the axes are in the Cartesian frame of the primitive cell below. A small v is a vacancy.", "structure_in_HSE06": {"in_words": "One Mg lies on a 4-fold site of Si, with 3 O at 1.82 to 1.85 Å. A 2-fold site of O is empty, 1.84 Å from the Mg.", "atoms_as_element_x_y_z_spin": ["Mg 0.02 0.66 0.64 0.08", "Si 0.93 -1.79 -1.25 0.65", "O -0.63 2.08 -0.29 0.01", "O 1.83 0.61 0.96 0.02", "O -1.09 -0.23 1.82 0.01"]}, "spin_on_all_atoms_by_element": {"HSE06": {"Mg": 0.08, "O": 0.25, "Si": 0.67}, "DD-PBE0": {"Mg": 0.09, "O": 0.24, "Si": 0.68}, "r²SCAN": {"Mg": 0.08, "O": 0.25, "Si": 0.66}, "PBEsol": {"Mg": 0.09, "O": 0.27, "Si": 0.64}}, "isotopes": {"²⁵Mg": {"I": "5/2", "γ/2π_MHz/T": -2.608, "Q_barn": 0.199, "natural_abundance_percent": 10.0, "tests_on_radicals": {"with s-like spin": {"all_electron_a_in_HSE06_MHz": -177, "VASP's_error_percent": {"HSE06": 0, "r²SCAN": -6, "PBEsol": 0}}, "VASP's_error_in_b_in_HSE06_percent": 1}}, "²⁹Si": {"I": "1/2", "γ/2π_MHz/T": -8.465, "natural_abundance_percent": 4.6832, "tests_on_radicals": {"with s-like spin": {"all_electron_a_in_HSE06_MHz": -416, "VASP's_error_percent": {"HSE06": 1, "r²SCAN": -5, "PBEsol": 2}}, "with pure p spin": {"all_electron_a_in_HSE06_MHz": -145, "VASP's_error_percent": {"HSE06": 3, "r²SCAN": -15, "PBEsol": 8}}, "VASP's_error_in_b_in_HSE06_percent": -1}}, "¹⁷O": {"I": "5/2", "γ/2π_MHz/T": -5.774, "Q_barn": -0.0256, "natural_abundance_percent": 0.038, "tests_on_radicals": {"with s-like spin": {"all_electron_a_in_HSE06_MHz": -275, "VASP's_error_percent": {"HSE06": 3, "r²SCAN": 15, "PBEsol": 6}}, "with pure p spin": {"all_electron_a_in_HSE06_MHz": -58.8, "VASP's_error_percent": {"HSE06": 5, "r²SCAN": 69, "PBEsol": 19}}, "VASP's_error_in_b_in_HSE06_percent": 2}}}, "about_the_shells": "No symmetry was imposed on the runs. The approximate point group has those of the crystal's operations that keep the nearby atoms within 0.07 Å (0.2 Å in a flexible network, if its bonds match), and the main spins and their couplings within 15%, in HSE06 or on a mesh if one was run. Spins and tensors are averaged over it, since the supercell and its k-point often have less symmetry than the defect. Where they split like nuclei by more than that, the group found is too low. A shell is the nuclei of one element that lie about as far from the defect's middle and whose principal values match within about 5% of the largest, by symmetry or by chance. Its values are their mean, and its place, neighbours and axis are those of one of them. Only the defect's own atoms, those with the most spin and the most strongly coupled are given, and none that lies nearly as close to the defect's image in the next cell. The values are for one frozen structure, whose spin can be gathered on fewer atoms than ESR finds. A real centre that hops or tunnels between like distortions shows their average, and one on another of the host's sites may differ.", "approximate_point_group": "C1", "shells": [{"nucleus": "²⁵Mg", "count": 1, "role": "the defect's own", "place_Å": "0.02 0.66 0.64", "from_the_nearest_atom_with_the_most_spin_Å": 3.22, "neighbours": "3 O at 1.82 to 1.85 Å", "spin_on_each_atom": {"HSE06": 0.084, "DD-PBE0": 0.085, "r²SCAN": 0.082, "PBEsol": 0.086}, "spin_in_its_sphere_in_HSE06": {"s": 0.001, "p": 0.003, "d": 0.002}, "isotropic_a_MHz": {"HSE06": -2.78, "DD-PBE0": -2.61, "r²SCAN": -2.62, "PBEsol": -3.9}, "axial_b_MHz": {"HSE06": -0.79, "DD-PBE0": -0.8, "r²SCAN": -0.8, "PBEsol": -0.76}, "principal_values_in_HSE06_MHz": [-4.36, -1.99, -1.99], "axis_of_b_in_HSE06": "-0.09 0.74 0.67", "quadrupole_coupling_eQVzz/h_MHz": {"HSE06": 31.6, "DD-PBE0": 31.7, "r²SCAN": 31.5, "PBEsol": 29.9}, "η_in_HSE06": 0.07}, {"nucleus": "²⁹Si", "count": 1, "role": "the one with the most spin in HSE06", "place_Å": "0.93 -1.79 -1.25", "neighbours": "3 O at 1.61 to 1.62 Å", "spin_on_each_atom": {"HSE06": 0.651, "DD-PBE0": 0.663, "r²SCAN": 0.646, "PBEsol": 0.622}, "spin_in_its_sphere_in_HSE06": {"s": 0.109, "p": 0.152, "d": 0.023}, "isotropic_a_MHz": {"HSE06": -993, "DD-PBE0": -1010, "r²SCAN": -1001, "PBEsol": -964}, "axial_b_MHz": {"HSE06": -54.3, "DD-PBE0": -55.9, "r²SCAN": -53.4, "PBEsol": -50.2}, "principal_values_in_HSE06_MHz": [-1102, -940, -939], "axis_of_b_in_HSE06": "-0.58 0.69 0.43"}, {"nucleus": "¹⁷O", "count": 1, "place_Å": "1.88 -2.44 -0.11", "from_the_nearest_atom_with_the_most_spin_Å": 1.61, "neighbours": "2 Si at 1.61 Å", "spin_on_each_atom": {"HSE06": 0.054, "DD-PBE0": 0.053, "r²SCAN": 0.054, "PBEsol": 0.056}, "spin_in_its_sphere_in_HSE06": {"s": 0.009, "p": 0.036}, "isotropic_a_MHz": {"HSE06": -79.9, "DD-PBE0": -80.4, "r²SCAN": -82.5, "PBEsol": -79.4}, "core's_part_of_a_in_HSE06_MHz": 4.83, "axial_b_MHz": {"HSE06": -8.06, "DD-PBE0": -7.95, "r²SCAN": -8.27, "PBEsol": -7.98}, "principal_values_in_HSE06_MHz": [-96.0, -72.2, -71.4], "axis_of_b_in_HSE06": "0.78 -0.62 0.04", "quadrupole_coupling_eQVzz/h_MHz": {"HSE06": -5.51, "DD-PBE0": -5.6, "r²SCAN": -5.26, "PBEsol": -5.23}, "η_in_HSE06": 0.06}, {"nucleus": "¹⁷O", "count": 1, "place_Å": "-0.01 -2.94 -1.89", "from_the_nearest_atom_with_the_most_spin_Å": 1.62, "neighbours": "2 Si at 1.62 Å", "spin_on_each_atom": {"HSE06": 0.049, "DD-PBE0": 0.048, "r²SCAN": 0.049, "PBEsol": 0.051}, "spin_in_its_sphere_in_HSE06": {"s": 0.009, "p": 0.029}, "isotropic_a_MHz": {"HSE06": -81.8, "DD-PBE0": -81.5, "r²SCAN": -85.6, "PBEsol": -82.8}, "core's_part_of_a_in_HSE06_MHz": 3.59, "axial_b_MHz": {"HSE06": -6.7, "DD-PBE0": -6.6, "r²SCAN": -6.97, "PBEsol": -6.67}, "principal_values_in_HSE06_MHz": [-95.2, -75.5, -74.6], "axis_of_b_in_HSE06": "-0.11 0.90 0.42", "quadrupole_coupling_eQVzz/h_MHz": {"HSE06": -5.62, "DD-PBE0": -5.7, "r²SCAN": -5.39, "PBEsol": -5.35}, "η_in_HSE06": 0.22}, {"nucleus": "¹⁷O", "count": 1, "place_Å": "1.84 -1.16 -2.43", "from_the_nearest_atom_with_the_most_spin_Å": 1.62, "neighbours": "2 Si at 1.61 to 1.62 Å", "spin_on_each_atom": {"HSE06": 0.075, "DD-PBE0": 0.073, "r²SCAN": 0.075, "PBEsol": 0.078}, "spin_in_its_sphere_in_HSE06": {"s": 0.005, "p": 0.056}, "isotropic_a_MHz": {"HSE06": -44.6, "DD-PBE0": -46.7, "r²SCAN": -47.8, "PBEsol": -42.5}, "core's_part_of_a_in_HSE06_MHz": 9.48, "axial_b_MHz": {"HSE06": -12.7, "DD-PBE0": -12.5, "r²SCAN": -13.1, "PBEsol": -12.6}, "principal_values_in_HSE06_MHz": [-70.0, -32.4, -31.5], "axis_of_b_in_HSE06": "0.67 -0.31 -0.67", "quadrupole_coupling_eQVzz/h_MHz": {"HSE06": -5.18, "DD-PBE0": -5.28, "r²SCAN": -4.92, "PBEsol": -4.9}, "η_in_HSE06": 0.42}, {"nucleus": "¹⁷O", "count": 1, "place_Å": "1.83 0.61 0.96", "from_the_nearest_atom_with_the_most_spin_Å": 3.38, "neighbours": "1 Si at 1.56 Å and 1 Mg at 1.84 Å", "spin_on_each_atom": {"HSE06": 0.021, "DD-PBE0": 0.019, "r²SCAN": 0.023, "PBEsol": 0.026}, "spin_in_its_sphere_in_HSE06": {"s": 0.002, "p": 0.014}, "isotropic_a_MHz": {"HSE06": -13.6, "DD-PBE0": -13.6, "r²SCAN": -15.7, "PBEsol": -13.4}, "core's_part_of_a_in_HSE06_MHz": 2.1, "axial_b_MHz": {"HSE06": -2.98, "DD-PBE0": -2.73, "r²SCAN": -3.37, "PBEsol": -3.5}, "principal_values_in_HSE06_MHz": [-19.6, -10.7, -10.6], "axis_of_b_in_HSE06": "0.46 0.68 0.58", "quadrupole_coupling_eQVzz/h_MHz": {"HSE06": -2.6, "DD-PBE0": -2.66, "r²SCAN": -2.41, "PBEsol": -2.38}, "η_in_HSE06": 0.07}, {"nucleus": "¹⁷O", "count": 1, "place_Å": "-1.09 -0.23 1.82", "from_the_nearest_atom_with_the_most_spin_Å": 3.99, "neighbours": "1 Si at 1.56 Å and 1 Mg at 1.85 Å", "spin_on_each_atom": {"HSE06": 0.011, "DD-PBE0": 0.01, "r²SCAN": 0.013, "PBEsol": 0.013}, "spin_in_its_sphere_in_HSE06": {"s": 0.001, "p": 0.006}, "isotropic_a_MHz": {"HSE06": -7.11, "DD-PBE0": -6.87, "r²SCAN": -8.57, "PBEsol": -7.24}, "core's_part_of_a_in_HSE06_MHz": 0.89, "axial_b_MHz": {"HSE06": -1.38, "DD-PBE0": -1.26, "r²SCAN": -1.68, "PBEsol": -1.51}, "principal_values_in_HSE06_MHz": [-9.87, -5.77, -5.7], "axis_of_b_in_HSE06": "-0.27 0.32 0.91", "quadrupole_coupling_eQVzz/h_MHz": {"HSE06": -2.8, "DD-PBE0": -2.86, "r²SCAN": -2.58, "PBEsol": -2.58}, "η_in_HSE06": 0.05}, {"nucleus": "¹⁷O", "count": 1, "place_Å": "-0.63 2.08 -0.29", "from_the_nearest_atom_with_the_most_spin_Å": 4.28, "neighbours": "1 Si at 1.55 Å and 1 Mg at 1.82 Å", "spin_on_each_atom": {"HSE06": 0.008, "DD-PBE0": 0.007, "r²SCAN": 0.009, "PBEsol": 0.01}, "spin_in_its_sphere_in_HSE06": {"p": 0.006}, "isotropic_a_MHz": {"HSE06": -2.72, "DD-PBE0": -2.73, "r²SCAN": -3.26, "PBEsol": -2.75}, "core's_part_of_a_in_HSE06_MHz": 0.93, "axial_b_MHz": {"HSE06": -1.31, "DD-PBE0": -1.18, "r²SCAN": -1.62, "PBEsol": -1.42}, "principal_values_in_HSE06_MHz": [-5.34, -1.44, -1.39], "axis_of_b_in_HSE06": "-0.26 0.92 0.30", "quadrupole_coupling_eQVzz/h_MHz": {"HSE06": -2.49, "DD-PBE0": -2.55, "r²SCAN": -2.21, "PBEsol": -2.3}, "η_in_HSE06": 0.5}], "agreement_between_methods": {"about": "Each is against HSE06. The overlap is 1 − Σ|s − s′|/Σ(|s| + |s′|) over all atoms, and is 1 where their spins are the same. The counts and the mean are over the shells above that have a principal value of 5 MHz or more in HSE06, and the mean is of the changes' sizes, in the principal value whose axis lies nearest to that of HSE06's largest.", "DD-PBE0": {"overlap_of_the_atoms'_spins": 0.99, "shells_with_the_same_sign_of_a": "7 of 7", "same_strongest_shell": true, "mean_change_in_the_largest_principal_value_percent": 2}, "r²SCAN": {"overlap_of_the_atoms'_spins": 0.99, "shells_with_the_same_sign_of_a": "7 of 7", "same_strongest_shell": true, "mean_change_in_the_largest_principal_value_percent": 10}, "PBEsol": {"overlap_of_the_atoms'_spins": 0.97, "shells_with_the_same_sign_of_a": "7 of 7", "same_strongest_shell": true, "mean_change_in_the_largest_principal_value_percent": 3}}, "host_crystal": {"space_group": "P3_221", "primitive_cell_Å": ["4.9192 0.0000 0.0000", "-2.4596 4.2602 0.0000", "0.0000 0.0000 5.4160"], "supercell_matrix": [[-2, 1, 0], [-2, -3, 0], [2, 1, 2]], "nearest_image_Å": 13}, "run_times": ["a rough start in PBEsol or PBEsol+U, an HSE06 relaxation, and the couplings in HSE06 and then in the three other methods, in VASP (143 atoms): 4,397 s on 16 vCPUs (AMD EPYC)."]}